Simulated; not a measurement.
{"formula": "C12H11NO3", "space_group": "Pc", "property": "electric field gradients and quadrupole couplings", "method": {"name": "r²SCAN+rVV10", "program": "dft", "known_error": "In our tests on 74 crystals, 83 quadrupole couplings of various elements lay typically 10% from the measured ones, and within 25% four times in five, though small ones can be far off."}, "notes": ["The gradients are for atoms at rest. Vzz is the tensor's principal value of largest size. A coupling is the size of eQVzz/h, for the isotope's tabulated quadrupole moment Q (Stone, IAEA, INDC(NDS)-0833, 2021). A site's number counts its element's sites in the structure's order.", "Our tests had no ²H, and no ¹⁴N in a molecule. Where water or a CH₃, NH₃ or NH₄ group turns, a measured coupling is an average, and can be far smaller.", "The remaining notes are on the crystal's structure and ground state.", "In a crystal of molecules, the gap in r²SCAN+rVV10 was typically 35 to 45% narrower than by G₀W₀ in our tests."], "values": {"sites": {"C1": {"Vzz_1e21_V_per_m2": 3.26, "asymmetry": 0.08}, "C2": {"Vzz_1e21_V_per_m2": 2.85, "asymmetry": 0.17}, "C3": {"Vzz_1e21_V_per_m2": -3.16, "asymmetry": 0.61}, "C4": {"Vzz_1e21_V_per_m2": 3.84, "asymmetry": 0.3}, "C5": {"Vzz_1e21_V_per_m2": 3.19, "asymmetry": 0.12}, "C6": {"Vzz_1e21_V_per_m2": -3.11, "asymmetry": 0.35}, "C7": {"Vzz_1e21_V_per_m2": 2.53, "asymmetry": 0.37}, "C8": {"Vzz_1e21_V_per_m2": 3.1, "asymmetry": 0.2}, "C9": {"Vzz_1e21_V_per_m2": 3.0, "asymmetry": 0.08}, "C10": {"Vzz_1e21_V_per_m2": -2.44, "asymmetry": 0.59}, "C11": {"Vzz_1e21_V_per_m2": 3.17, "asymmetry": 0.1}, "C12": {"Vzz_1e21_V_per_m2": 3.27, "asymmetry": 0.15}, "H1": {"Vzz_1e21_V_per_m2": 2.82, "asymmetry": 0.06, "isotope": "2H", "quadrupole_coupling_size_MHz": 0.195, "highest_NQR_line_MHz": 0.149}, "H2": {"Vzz_1e21_V_per_m2": 1.42, "asymmetry": 0.23, "isotope": "2H", "quadrupole_coupling_size_MHz": 0.098, "highest_NQR_line_MHz": 0.079}, "H3": {"Vzz_1e21_V_per_m2": 2.89, "asymmetry": 0.06, "isotope": "2H", "quadrupole_coupling_size_MHz": 0.199, "highest_NQR_line_MHz": 0.153}, "H4": {"Vzz_1e21_V_per_m2": 2.79, "asymmetry": 0.04, "isotope": "2H", "quadrupole_coupling_size_MHz": 0.193, "highest_NQR_line_MHz": 0.147}, "H5": {"Vzz_1e21_V_per_m2": 2.16, "asymmetry": 0.22, "isotope": "2H", "quadrupole_coupling_size_MHz": 0.149, "highest_NQR_line_MHz": 0.12}, "H6": {"Vzz_1e21_V_per_m2": 2.88, "asymmetry": 0.04, "isotope": "2H", "quadrupole_coupling_size_MHz": 0.199, "highest_NQR_line_MHz": 0.152}, "H7": {"Vzz_1e21_V_per_m2": 2.88, "asymmetry": 0.05, "isotope": "2H", "quadrupole_coupling_size_MHz": 0.199, "highest_NQR_line_MHz": 0.152}, "H8": {"Vzz_1e21_V_per_m2": 2.88, "asymmetry": 0.07, "isotope": "2H", "quadrupole_coupling_size_MHz": 0.199, "highest_NQR_line_MHz": 0.153}, "H9": {"Vzz_1e21_V_per_m2": 2.77, "asymmetry": 0.09, "isotope": "2H", "quadrupole_coupling_size_MHz": 0.191, "highest_NQR_line_MHz": 0.148}, "H10": {"Vzz_1e21_V_per_m2": 2.83, "asymmetry": 0.04, "isotope": "2H", "quadrupole_coupling_size_MHz": 0.196, "highest_NQR_line_MHz": 0.149}, "H11": {"Vzz_1e21_V_per_m2": 2.86, "asymmetry": 0.04, "isotope": "2H", "quadrupole_coupling_size_MHz": 0.198, "highest_NQR_line_MHz": 0.15}, "O1": {"Vzz_1e21_V_per_m2": -11.6, "asymmetry": 0.59, "isotope": "17O", "quadrupole_coupling_size_MHz": 7.2, "highest_NQR_line_MHz": 2.04}, "O2": {"Vzz_1e21_V_per_m2": 14.4, "asymmetry": 0.51, "isotope": "17O", "quadrupole_coupling_size_MHz": 8.91, "highest_NQR_line_MHz": 2.56}, "O3": {"Vzz_1e21_V_per_m2": -13.4, "asymmetry": 0.57, "isotope": "17O", "quadrupole_coupling_size_MHz": 8.32, "highest_NQR_line_MHz": 2.36}, "N": {"Vzz_1e21_V_per_m2": -2.96, "asymmetry": 0.41, "Vzz_axis": "towards a neighbouring H", "isotope": "14N", "quadrupole_coupling_size_MHz": 1.46, "highest_NQR_line_MHz": 1.25}}}, "structure": {"cell": {"a": 4.988, "b": 10.018, "c": 10.118, "beta": 98.46}, "sites": [["C", "2a", 0, -0.0036, 0], ["C", "2a", 0.0613, 0.08, 0.1102], ["C", "2a", 0.0594, 0.4008, 0.6595], ["C", "2a", 0.4799, 0.3266, 0.0522], ["C", "2a", 0.5986, 0.1255, 0.9262], ["C", "2a", 0.6285, 0.3143, 0.4751], ["C", "2a", 0.6605, 0.2104, 0.0358], ["C", "2a", 0.6699, 0.261, 0.6043], ["C", "2a", 0.7666, 0.0187, 0.9087], ["C", "2a", 0.808, 0.4125, 0.4443], ["C", "2a", 0.8914, 0.1863, 0.1284], ["C", "2a", 0.8858, 0.3045, 0.6961], ["H", "2a", 0.1329, 0.0859, 0.4841], ["H", "2a", 0.149, 0.4743, 0.0056], ["H", "2a", 0.2425, 0.0633, 0.1819], ["H", "2a", 0.2336, 0.439, 0.7245], ["H", "2a", 0.4452, 0.3099, 0.2948], ["H", "2a", 0.4166, 0.1449, 0.8562], ["H", "2a", 0.5334, 0.1843, 0.6302], ["H", "2a", 0.7175, 0.0474, 0.3238], ["H", "2a", 0.7883, 0.4597, 0.3472], ["H", "2a", 0.9234, 0.264, 0.7963], ["H", "2a", 0.9389, 0.2525, 0.2136], ["O", "2a", 0.3255, 0.3672, 0.9503], ["O", "2a", 0.424, 0.2714, 0.3856], ["O", "2a", 0.4915, 0.3801, 0.1662], ["N", "2a", 0.0136, 0.4512, 0.5358]], "relaxed_in": "r²SCAN+rVV10", "starting_structure": "a measured one from the Crystallography Open Database"}, "ground_state": {"method": "r²SCAN+rVV10", "program": "dft", "energy_above_hull_meV_per_atom": 183, "magnetic_order": "none"}, "notes_on_the_results": {"notes": ["By Löwdin's projections, N's p orbital along the axis of Vzz holds 1.38 electrons, and the two across it 1.25 each on average. These counts move charge from anions to cations, so they compare only between sites with like neighbours, and to about 0.03 electron. In our tests an imbalance of under 0.2 electron followed the gradient poorly."]}, "run_times": {"this_property": ["r²SCAN+rVV10 single point with electric field gradients (54 atoms, 72 k-points): 14 s on 16 vCPUs (AMD EPYC).", "r²SCAN+rVV10 single point (54 atoms, 72 k-points): 47 s on 16 vCPUs (Intel Xeon).", "Together these used 16 vCPU-minutes."]}}